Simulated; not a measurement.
{"formula": "Sr2TiSnO6", "space_group": "C2/m", "property": "Mössbauer parameters", "of": {"nucleus": "119Sn"}, "method": {"name": "r²SCAN", "program": "dft", "known_error": "In our tests its isomer shifts missed 27 measured ones by 0.12 mm/s on average, and its splittings were typically a quarter off, and too large for tin(II)."}, "notes": ["The parameters are for atoms at rest. Velocities are for the γ ray of 23.87 keV. The splitting has the sign of eQVzz, for the excited level's tabulated quadrupole moment Q of −132 mb (Stone, IAEA, INDC(NDS)-0833, 2021).", "The isomer shift is against CaSnO₃ or SnO₂, from the density at the nucleus by a straight line that is fitted to the measured shifts of 27 sites. How well it ranks similar crystals hasn't been tested.", "Spin–orbit coupling is left out, which can move the gradients at and beside Sn. In our tests it moved some heavy elements' by next to nothing, and Bi's in Bi₂Se₃ by over half.", "The remaining notes are on the crystal's structure and ground state.", "In a wide-gap oxide of Ti, V, Nb, Ta, Mo or W, the gap in r²SCAN is typically 0 to 15% below the measured edge of absorption, by our tests."], "structure": {"cell": {"a": 9.726, "b": 5.62, "c": 5.651, "beta": 125.44}, "sites": [["Sr", "4i", 0.2502, 0, 0.7534], ["Ti", "2a", 0, 0, 0], ["Sn", "2d", 0, 0.5, 0.5], ["O", "4i", 0.2442, 0, 0.2974], ["O", "8j", 0.0279, 0.2447, 0.7839]], "relaxed_in": "r²SCAN", "starting_structure": "a calculated one from the Alexandria database"}, "values": {"sites": {"Sn": {"isomer_shift_mm_per_s": 0.03, "quadrupole_splitting_mm_per_s": -0.05, "Vzz_1e21_V_per_m2": 0.63, "asymmetry": 0.43, "Vzz_axis": "along b"}}}, "ground_state": {"method": "r²SCAN", "program": "dft", "energy_above_hull_meV_per_atom": 8, "magnetic_order": "none"}, "notes_on_the_results": {"notes": ["By Löwdin's projections, Sn's valence shell holds 0.73 s and 1.52 p electrons, of which the p orbital along the axis of Vzz holds 0.51 electrons, and the two across it 0.50 each on average. These counts move charge from anions to cations, so they compare only between sites with like neighbours, and to about 0.03 electron. In our tests an imbalance of under 0.2 electron followed the gradient poorly. In a few test crystals an s electron was worth about +3.6 mm/s of shift, and a p electron −0.4."]}, "run_times": {"this_property": ["r²SCAN single point with electric field gradients (10 atoms, 300 k-points): 10 s on 4 vCPUs (AMD EPYC).", "r²SCAN single point (10 atoms, 300 k-points): 16 s on 4 vCPUs (AMD EPYC).", "Together these used 1.7 vCPU-minutes."]}}